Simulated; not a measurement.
{"formula": "EuWO4", "space_group": "I4_1/a", "property": "relaxed structure and ground state", "method": {"name": "PBE", "program": "dft", "in_general": "The crystal is relaxed with density functional theory in a plane-wave PAW code, using PBE, a GGA functional, with spin. DFT starts from a learned potential's guess (PET-MAD or PET-OMat) where that lies near the starting structure, and from the starting structure too where the guess goes far. A few collinear magnetic orders are tried wherever a moment survives, and the relaxation keeps the starting symmetry unless such an order lowers it. All this is at 0 K, for perfectly ordered crystals, without zero-point energy, spin–orbit coupling, a Hubbard U or long-range dispersion forces."}, "caution": "Some of these results are doubtful; see the notes after them.", "structure": {"origin_choice": 2, "cell": {"a": 5.426, "c": 11.894}, "sites": [["Eu", "4a", 0, 0.25, 0.125], ["W", "4b", 0, 0.25, 0.625], ["O", "16f", 0.1441, 0.0099, 0.7077]], "relaxed_in": "PBE", "starting_structure": "a calculated one from the Open Quantum Materials Database", "before_relaxation": {"space_group": "I4_1/a", "origin_choice": 2, "cell": {"a": 5.283, "c": 11.446}, "sites": [["Eu", "4a", 0, 0.25, 0.125], ["W", "4b", 0, 0.25, 0.625], ["O", "16f", 0.154, 0.0097, 0.7117]]}}, "values": {"volume_Å3_per_atom": 14.59, "density_g_per_cm3": 7.58, "formation_energy_eV_per_atom": -2.648, "band_gap_eV": 0.19, "least_direct_gap_eV": 0.19, "magnetic_order": "ferromagnetic", "net_spin_moment_μB_per_formula_unit": 7.0, "largest_atomic_spin_moment_μB": 6.62}, "notes_on_the_results": {"notes": ["Relaxed EuWO₄: space group I4_1/a, 12 atoms in the primitive cell, 14.59 Å³ per atom, 7.58 g/cm³", "Neighbours: Eu has 8 O (4 at 2.56 and 4 at 2.59 Å) [EuO₈ triangular dodecahedron]. W has 4 O at 1.81 Å [WO₄ tetrahedron, angles 107 to 114°]. O has 1 W at 1.81 Å and 2 Eu at 2.56 and 2.59 Å. The shortest Eu–W distance is 3.84 Å.", "Formation energy: −2.648 eV per atom, from bcc Eu (space group Im-3m, antiferromagnetic in PBE), bcc W (space group Im-3m) and O₂ molecules.", "Magnetism: ferromagnetic, with a net moment of 7.00 μB per formula unit (μ₀M = 0.932 T). The moments within atomic spheres, whose radii are about 0.4 of each atom's shortest bond and so grow with it, are Eu 6.62, W 0.07 μB.", "This is the lowest state found from seven collinear starts. On the structure relaxed from parallel spins, rougher runs with fewer k-points give the states these energies in meV per Eu, by the share of Eu–Eu pairs that are opposed: parallel, 0; half at 4.03 Å, none at 5.43 Å and half at 6.76 Å, +2.4; 1/4 at 4.03 Å, half at 5.43 Å and 3/4 at 6.76 Å, +2.9; half at 4.03 Å, all at 5.43 Å and half at 6.76 Å, +2.9; all at 4.03 Å, none at 5.43 Å and all at 6.76 Å, +3.3. With the full k-points, and relaxed only where that promised a gain, the best other state lies 2.4 meV per Eu higher. The list leaves out further states, from +3.1 up.", "Band gap (PBE): 0.19 eV, direct, at Γ. Both edges belong to the majority spin. The valence bands are as high at the zone-boundary point k = (0.5, 0.5, 0), to within 0.01 eV. But PBE puts europium's filled 4f states too high, so the real gap may be much wider. Here k is in the reciprocal axes of the conventional cell."], "on_the_method": {"caveats": ["The valence bands are as high at the zone-boundary point k = (0.5, 0.5, 0), to within 0.01 eV. But PBE puts europium's filled 4f states too high, so the real gap may be much wider."]}}, "run_times": {"this_calculation": ["The learned potential PET-OMat, first guess at the structure, which DFT may not use (12 atoms): 13 s on 4 vCPUs (AMD EPYC).", "PBE single point, 7 runs (12 atoms, spin-polarised): from 6 s (75 k-points, light settings) to 40 s (432 k-points) on 4 vCPUs, summing to 2.1 min.", "PBE single point, 7 runs (spin-polarised): from 8 s (24 atoms, 64 k-points, light settings) to 64 s (48 atoms, 108 k-points) on 16 vCPUs (AMD EPYC), summing to 2.5 min.", "PBE relaxation (12 atoms, 128 k-points, spin-polarised, 6 steps): 6 s on 16 vCPUs (AMD EPYC).", "PBE single point with band energies, 2 runs (12 atoms, 432 k-points, spin-polarised): 6 s (bands at 9 k-points) and 8 s (bands at 97 k-points) on 16 vCPUs (AMD EPYC).", "Together these used 55 vCPU-minutes."]}}